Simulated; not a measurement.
{"material": "amorphous SiO₂/largely crystalline HfO₂ with an oxide layer of 75% Sc and 25% V", "family": "dipole layers between amorphous silica and largely crystalline hafnia", "design": {"dopant": "V", "codopant": "Sc", "share": 75}, "added_cations_1e14_per_cm2": {"Sc": 5.44, "V": 1.81}, "method": "Learned potentials made this structure. NEP89 quenched the two films, and PET-MAD relaxed them, and then, with every mass set to 25 u, melted the middle of the stack at 5000 K, held it at 3200 K for 4.5 ps, cooled it to 1400 K in 9 ps and then to 100 K, and relaxed it. r²SCAN at 500 eV (PAW, Γ point, dipole correction) then relaxed it for up to 12 steps, towards 0.12 eV/Å. Atoms tagged 0 stayed where the potentials put them, and those tagged 2 moved as one body. The undoped stacks' and crystalline oxides' values were calculated beforehand in the DFT code, with the same PAW files. A threshold shift is the vacuum step of a blank, which is the same stack with a layer of HfO₂, less this stack's.", "check_against_measurements": "This method missed its check: for six elements, differences between mean shifts were 0.32 V off, where 0.25 was allowed and predicting no change gives 0.44. That supports a large change's direction, and not its size. The other quantities are unchecked. Measured with Sc alone, in other stacks: −0.05 V for a whole film of its oxide, with fixed charge taken out (Adachi et al., ECS Transactions 11(4), 157, 2007). No measured shift was compared for V.", "limits": "There is no silicon channel, gate metal or fixed charge, and the layer was put at the interface by hand. The potentials have no explicit long-range electrostatics. PET-MAD's energies favour large dipoles more than r²SCAN's do, so it probably exaggerates differences between layers. The slab's free faces can set its gap. The melt's height is fixed by an assumed volume for each oxide, which the added thickness mostly repeats.", "note": "This is one small glass. Its step scatters from glass to glass by 0.6 to 1.2 V, depending on the layer, so only the mean of many is a prediction. A state's shares are as the DFT code divides it among the atoms, and another division would give other shares.", "zero_of_the_shifts": "The blank only adds HfO₂ to HfO₂, which should shift nothing, yet its vacuum step lies 0.26 ± 0.05 V from that of the stack with no layer, for an unknown cause. So the zero of these shifts is unsure by about that much, and those from the blank were mostly more negative than the measured ones. This layer's mean shift is negative from the blank and positive from the stack with no layer, so the calculation doesn't show which way it moves a threshold.", "threshold_shift_of_all_cells_V": {"mean": -0.195, "standard_error": 0.083, "cells": 126, "mean_from_the_stack_with_no_layer": 0.074}, "r2SCAN": {"vacuum_step_hafnia_less_silica_eV": -1.054, "slab_gap_eV": 1.743, "highest_filled_state_shares": {"O": 0.95, "Si": 0.0, "Hf": 0.05, "Sc": 0.0, "V": 0.0}, "lowest_empty_state_shares": {"O": 0.25, "Si": 0.01, "Hf": 0.0, "Sc": 0.03, "V": 0.71}, "threshold_shift_V": -0.368, "largest_force_left_eV_per_angstrom": 0.078, "dopants": {"Sc": {"effective_coordination_number": 4.68, "oxygen_bond_angstrom": 2.059, "share_of_its_oxygens_on_Si": 0.55, "share_of_its_oxygens_on_Hf": 0.36}, "V": {"effective_coordination_number": 3.58, "oxygen_bond_angstrom": 1.708, "share_of_its_oxygens_on_Si": 0.38, "share_of_its_oxygens_on_Hf": 0.25}}, "Si_O_Si_bridges": 41, "oxygens_on_one_Si": 14, "O_O_bonds": 0}, "structure_from_the_learned_potentials": {"cell_angstrom": [10.5, 10.5, 29.0], "elements": "O O Si O O O O O O Si Si O Si Si Si O O O Si O O O Si O O O Si Si O O Si O O O Si O Si O O Si O O O O O Si O Si O Si Si O O Si Si Si O O O O O Si O O O O Si Si O O O O Hf Hf O Hf O O Hf O Hf O O Hf Hf O Hf O Hf O O O O O O Hf O O O O O Hf O Hf O O Hf Hf O O Hf O O O O O O O O O Hf O O O O Hf O O Hf Hf Hf O O Hf O Hf Hf O O O O O Hf O O O Sc O O O O O O O O Sc Sc Sc Sc O Sc V O V O O", "tags": "1000010001111101010001000001111010010001110111011001110010010001001010101112121211112221212222111111221111212121222121221211221211112222222211221111111111111111111111", "positions_angstrom": [[5.317, 3.941, 10.273], [2.27, 1.735, 8.477], [4.449, 5.534, 6.28], [8.019, 7.15, 5.287], [8.524, 3.012, 6.511], [0.278, 2.815, 10.891], [5.318, 6.712, 5.539], [0.569, 9.319, 8.727], [6.514, 10.289, 7.777], [2.976, 0.8, 9.594], [0.749, 7.454, 12.297], [5.627, 8.674, 9.637], [0.832, 1.474, 11.66], [9.391, 9.808, 12.901], [6.81, 8.898, 8.595], [7.898, 10.258, 12.323], [5.598, 1.404, 5.914], [8.321, 9.045, 9.228], [6.651, 0.181, 6.179], [6.735, 7.722, 7.485], [9.37, 0.597, 7.931], [9.907, 8.337, 12.449], [8.494, 4.187, 7.624], [1.124, 5.967, 8.403], [9.398, 8.479, 6.978], [2.342, 7.92, 7.256], [1.857, 1.486, 6.889], [9.308, 3.269, 10.282], [4.331, 1.427, 10.188], [2.627, 0.507, 15.396], [7.637, 1.388, 12.147], [7.057, 4.287, 8.324], [3.757, 3.053, 12.296], [2.818, 5.676, 6.186], [5.484, 4.293, 8.669], [1.407, 2.18, 12.988], [4.62, 2.615, 6.412], [8.17, 0.663, 5.742], [8.886, 5.684, 7.208], [4.782, 7.568, 10.47], [4.057, 6.483, 13.516], [5.883, 6.496, 10.948], [1.88, 10.378, 6.658], [3.453, 6.943, 9.721], [8.39, 1.986, 10.812], [1.971, 6.236, 9.845], [4.791, 5.529, 7.875], [3.138, 4.394, 15.923], [6.152, 4.713, 13.556], [1.972, 9.331, 7.891], [1.638, 6.504, 6.936], [8.67, 4.561, 10.983], [10.292, 0.37, 12.091], [4.833, 2.623, 11.157], [9.27, 1.555, 6.607], [6.573, 7.714, 5.865], [1.04, 7.253, 10.732], [0.367, 1.914, 6.33], [4.869, 4.063, 5.68], [1.982, 8.15, 13.101], [4.868, 2.918, 8.014], [9.285, 6.987, 6.326], [3.149, 9.836, 8.883], [6.112, 1.991, 11.973], [9.59, 3.572, 8.652], [6.321, 9.27, 5.392], [3.607, 8.063, 13.181], [9.541, 9.507, 8.234], [1.974, 0.696, 10.855], [3.066, 2.214, 6.092], [2.144, 4.917, 10.741], [0.346, 6.641, 5.934], [4.762, 4.869, 19.597], [8.456, 4.867, 19.441], [4.691, 0.888, 17.545], [3.083, 0.881, 22.176], [8.485, 6.168, 17.945], [8.332, 9.973, 21.697], [4.668, 10.246, 15.766], [6.581, 7.568, 23.71], [9.864, 1.82, 18.249], [4.949, 1.361, 14.507], [10.013, 0.697, 19.978], [6.524, 1.711, 18.238], [10.082, 6.129, 22.187], [3.078, 4.755, 23.661], [8.336, 3.464, 23.283], [6.604, 9.557, 16.079], [4.834, 8.716, 23.281], [10.0, 8.735, 19.076], [1.334, 7.245, 21.895], [4.831, 2.0, 21.89], [4.833, 7.247, 21.892], [3.08, 10.005, 23.644], [1.264, 8.612, 17.062], [8.248, 9.78, 19.614], [10.12, 5.899, 20.083], [2.884, 0.758, 20.045], [1.368, 0.858, 18.007], [0.037, 3.57, 18.876], [10.081, 7.567, 23.71], [3.083, 6.128, 22.187], [4.35, 8.607, 17.056], [1.386, 4.802, 19.623], [6.763, 0.719, 19.992], [6.141, 6.618, 15.493], [6.582, 6.131, 22.184], [3.229, 1.977, 18.483], [10.086, 2.314, 23.704], [5.186, 3.14, 18.688], [8.333, 8.719, 23.282], [4.924, 6.37, 18.171], [8.338, 4.723, 21.704], [1.337, 1.999, 21.885], [1.328, 9.97, 21.697], [6.637, 5.498, 20.056], [6.585, 10.011, 23.653], [7.045, 8.45, 18.864], [4.838, 9.972, 21.698], [10.087, 4.757, 23.661], [1.369, 9.92, 19.56], [3.083, 2.311, 23.71], [7.006, 2.059, 16.238], [3.086, 6.032, 19.964], [4.828, 4.721, 21.704], [4.832, 3.464, 23.285], [1.308, 6.073, 17.994], [6.583, 4.758, 23.655], [3.028, 7.291, 17.938], [6.174, 7.804, 17.267], [10.216, 7.225, 17.691], [8.26, 0.417, 17.9], [8.331, 7.248, 21.893], [10.084, 0.88, 22.177], [6.582, 2.317, 23.706], [1.333, 8.714, 23.281], [6.582, 0.882, 22.178], [3.085, 7.565, 23.713], [10.082, 10.009, 23.652], [8.334, 1.999, 21.89], [2.648, 8.516, 19.396], [2.959, 3.526, 19.746], [1.335, 3.463, 23.283], [1.333, 4.719, 21.702], [7.939, 1.882, 13.69], [9.58, 9.954, 14.505], [8.234, 0.531, 15.663], [4.2, 8.405, 11.736], [8.09, 3.008, 18.688], [10.006, 1.302, 16.307], [2.44, 3.938, 14.52], [4.204, 9.001, 14.293], [2.682, 3.399, 17.075], [8.251, 6.384, 13.382], [9.822, 7.102, 15.688], [6.314, 2.776, 14.545], [0.927, 10.334, 16.071], [1.835, 4.185, 12.488], [7.229, 5.504, 11.917], [4.776, 4.086, 15.532], [3.068, 1.999, 14.116], [5.132, 5.65, 14.624], [3.262, 5.983, 16.081], [9.608, 6.008, 14.344], [9.479, 4.516, 14.891], [0.546, 5.981, 13.058]]}, "structure_after_r2SCAN": {"cell_angstrom": [10.5, 10.5, 29.0], "elements": "O O Si O O O O O O Si Si O Si Si Si O O O Si O O O Si O O O Si Si O O Si O O O Si O Si O O Si O O O O O Si O Si O Si Si O O Si Si Si O O O O O Si O O O O Si Si O O O O Hf Hf O Hf O O Hf O Hf O O Hf Hf O Hf O Hf O O O O O O Hf O O O O O Hf O Hf O O Hf Hf O O Hf O O O O O O O O O Hf O O O O Hf O O Hf Hf Hf O O Hf O Hf Hf O O O O O Hf O O O Sc O O O O O O O O Sc Sc Sc Sc O Sc V O V O O", "tags": "1000010001111101010001000001111010010001110111011001110010010001001010101112121211112221212222111111221111212121222121221211221211112222222211221111111111111111111111", "positions_angstrom": [[5.27, 3.992, 10.262], [2.27, 1.735, 8.477], [4.449, 5.534, 6.28], [8.019, 7.15, 5.287], [8.524, 3.012, 6.511], [0.225, 2.849, 10.938], [5.318, 6.712, 5.539], [0.569, 9.319, 8.727], [6.514, 10.289, 7.777], [2.969, 0.796, 9.594], [0.614, 7.514, 12.197], [5.596, 8.722, 9.598], [0.789, 1.449, 11.649], [9.263, 9.864, 12.763], [6.81, 8.898, 8.595], [7.768, 10.314, 12.199], [5.598, 1.404, 5.914], [8.32, 9.039, 9.226], [6.651, 0.181, 6.179], [6.735, 7.722, 7.485], [9.37, 0.597, 7.931], [9.765, 8.385, 12.344], [8.494, 4.187, 7.624], [1.124, 5.967, 8.403], [9.398, 8.479, 6.978], [2.342, 7.92, 7.256], [1.857, 1.486, 6.889], [9.266, 3.3, 10.264], [4.322, 1.438, 10.167], [2.577, 0.731, 15.304], [7.564, 1.446, 12.024], [7.057, 4.287, 8.324], [3.631, 3.09, 12.207], [2.818, 5.676, 6.186], [5.484, 4.293, 8.669], [1.304, 2.099, 13.016], [4.62, 2.615, 6.412], [8.17, 0.663, 5.742], [8.886, 5.684, 7.208], [4.688, 7.651, 10.406], [3.963, 6.649, 13.322], [5.76, 6.564, 10.891], [1.88, 10.378, 6.658], [3.394, 6.985, 9.648], [8.316, 2.016, 10.684], [1.931, 6.282, 9.828], [4.791, 5.529, 7.875], [2.851, 4.607, 15.626], [5.997, 4.836, 13.395], [1.972, 9.331, 7.891], [1.638, 6.504, 6.936], [8.65, 4.589, 10.978], [10.175, 0.362, 11.88], [4.739, 2.679, 11.121], [9.27, 1.555, 6.607], [6.573, 7.714, 5.865], [0.969, 7.32, 10.648], [0.367, 1.914, 6.33], [4.869, 4.063, 5.68], [1.827, 8.219, 13.012], [4.868, 2.918, 8.014], [9.285, 6.987, 6.326], [3.149, 9.836, 8.883], [6.064, 2.125, 11.924], [9.59, 3.572, 8.652], [6.321, 9.27, 5.392], [3.456, 8.216, 13.042], [9.541, 9.507, 8.234], [1.949, 0.715, 10.837], [3.066, 2.214, 6.092], [2.074, 4.974, 10.724], [0.346, 6.641, 5.934], [4.559, 5.164, 19.325], [8.228, 5.274, 19.119], [4.553, 1.16, 17.306], [2.883, 1.298, 21.872], [8.111, 6.682, 17.657], [8.132, 10.39, 21.393], [4.577, 10.41, 15.593], [6.381, 7.985, 23.406], [9.683, 2.198, 17.935], [4.862, 1.445, 14.258], [9.824, 1.122, 19.692], [6.345, 2.078, 17.944], [9.882, 6.546, 21.883], [2.878, 5.172, 23.357], [8.136, 3.881, 22.98], [6.541, 9.707, 15.894], [4.634, 9.133, 22.977], [9.798, 9.124, 18.832], [1.134, 7.662, 21.591], [4.631, 2.417, 21.586], [4.633, 7.664, 21.588], [2.88, 10.422, 23.34], [0.932, 8.918, 16.718], [8.049, 10.168, 19.344], [9.91, 6.335, 19.699], [2.68, 1.127, 19.752], [1.158, 1.177, 17.726], [-0.198, 3.972, 18.568], [9.881, 7.984, 23.406], [2.883, 6.545, 21.883], [4.275, 8.81, 16.855], [1.185, 5.147, 19.32], [6.591, 1.14, 19.713], [5.941, 6.699, 15.344], [6.382, 6.548, 21.88], [3.059, 2.269, 18.163], [9.886, 2.732, 23.4], [4.963, 3.471, 18.352], [8.133, 9.136, 22.978], [4.785, 6.624, 17.934], [8.138, 5.14, 21.4], [1.137, 2.416, 21.581], [1.128, 10.388, 21.393], [6.434, 5.837, 19.773], [6.385, 10.428, 23.349], [6.784, 8.84, 18.734], [4.638, 10.389, 21.394], [9.887, 5.174, 23.358], [1.141, 10.298, 19.285], [2.883, 2.728, 23.406], [6.824, 2.279, 15.95], [2.898, 6.391, 19.659], [4.628, 5.138, 21.401], [4.632, 3.881, 22.982], [1.165, 6.394, 17.68], [6.383, 5.175, 23.351], [2.932, 7.562, 17.706], [6.173, 7.989, 17.114], [10.068, 7.574, 17.48], [8.097, 0.777, 17.635], [8.131, 7.665, 21.589], [9.884, 1.297, 21.873], [6.382, 2.734, 23.402], [1.133, 9.132, 22.978], [6.382, 1.299, 21.875], [2.885, 7.982, 23.409], [9.882, 10.426, 23.348], [8.134, 2.416, 21.587], [2.395, 8.88, 19.023], [2.745, 3.875, 19.392], [1.135, 3.88, 22.979], [1.133, 5.136, 21.398], [7.905, 1.971, 13.532], [9.487, 10.106, 14.346], [8.097, 0.763, 15.436], [4.038, 8.553, 11.589], [7.878, 3.429, 18.332], [9.829, 1.633, 16.016], [2.074, 4.22, 14.265], [4.032, 9.17, 14.14], [2.367, 3.596, 16.748], [8.036, 6.57, 13.23], [9.664, 7.172, 15.495], [6.176, 2.899, 14.218], [0.763, 10.665, 15.776], [1.454, 4.194, 12.354], [7.115, 5.562, 11.807], [4.414, 4.094, 15.141], [3.037, 2.256, 14.068], [4.93, 5.775, 14.452], [3.203, 6.155, 15.825], [9.38, 6.104, 14.172], [9.161, 4.603, 14.676], [0.326, 6.039, 12.902]]}, "run_times": ["melt and quench of 2 cells with the learned potential PET-MAD, 64 runs (166 atoms): 2,687 to 6,491 s each on 4 vCPUs (AMD EPYC, Intel Xeon).", "r²SCAN relaxation, 128 runs (166 atoms): 112 to 1,077 s each on 16 vCPUs (AMD EPYC, Intel Xeon).", "HSE06 single point, 4 runs (166 atoms): 555 to 1,062 s each on 16 vCPUs (AMD EPYC, Intel Xeon)."]}